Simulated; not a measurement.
{"formula": "NaSm2IrO6", "space_group": "P2_1/c", "property": "altermagnetism and spin splitting", "method": {"name": "r²SCAN", "program": "our DFT code", "known_error": "Its classing of a given order agreed with a second analysis for all 137 antiferromagnets in our tests, so it is as sure as the calculated order and structure."}, "notes": ["These values belong to the calculated collinear order, which may well not be the real one, and another order would have others.", "The class leaves out the moments of the 4f electrons that are held in the core, and so holds only while those have no order of their own.", "The values leave out spin–orbit coupling.", "The remaining notes are on the crystal's structure and ground state.", "Sm is calculated as trivalent, with its 4f electrons held in the core, so their moment and levels are left out. Its PAW file is pslibrary's, regenerated with an added f projector that was set by agreement with VASP.", "Sm's empty 4f level may really lie below the conduction band, and narrow the gap.", "The ground state's values with spin–orbit coupling are our DFT code's without it, plus the changes that VASP finds in r²SCAN, since our DFT code can't add it with our PAW files that hold 4f electrons in the core.", "The magnetic orders were compared without spin–orbit coupling, which is strong on Ir, and can change which is lowest.", "r²SCAN can choose the wrong magnetic order, or give one to a crystal that really has none."], "caution": "The crystal's structure or ground state is in some doubt; see the notes after the results.", "values": {"is_altermagnet_without_4f_moments": false, "largest_spin_moment_within_a_sphere_without_4f_moments_μB": 0.84, "best_other_order_less_best_altermagnet_meV_per_magnetic_atom": -10}, "structure": {"cell": {"a": 5.448, "b": 5.865, "c": 9.416, "beta": 123.02}, "sites": [["Na", "2a", 0, 0, 0], ["Sm", "4e", 0.2219, 0.0755, 0.7432], ["Ir", "2d", 0.5, 0, 0.5], ["O", "4e", 0.1446, 0.1739, 0.4447], ["O", "4e", 0.2752, 0.7203, 0.4319], ["O", "4e", 0.3878, 0.0523, 0.2633]], "relaxed_in": "r²SCAN", "starting_structure": "a measured one from the Crystallography Open Database"}, "ground_state": {"method": "r²SCAN", "program": "our DFT code", "energy_above_hull_meV_per_atom": 5, "magnetic_order_without_4f_moments": "antiferromagnetic"}, "notes_on_the_results": {"notes": ["In the calculated order, spins are opposed in all of the Ir–Ir pairs at 5.45 Å and in all at 5.55 Å. The real crystal's pattern can be another.", "It isn't an altermagnet, since a translation takes one spin's atoms to the other's, which makes the two spins' bands the same at every k-point. Of the orders that were searched, the best altermagnet lies 10 meV per Ir higher. That compares the best order of each sort on the structure and k-points of the search's rougher runs, and so leaves out what each gains by relaxing.", "The remaining notes are on the crystal's structure and ground state.", "The ground state's band edges weren't searched for again with spin–orbit coupling, so its gap with that may be too wide.", "Without a U, the gap in r²SCAN of a compound with moments on an open d shell can be several times too narrow.", "By the formula's charges, its Ir has four 5d electrons, and in an octahedron spin–orbit coupling usually leaves such an ion with no moment (J = 0). So the real crystal may well have no moments on Ir, and no order of them. In our tests K₂OsBr₆ and Ba₂YIrO₆ kept their moments even with the coupling, though both are really non-magnetic (Warzanowski et al., doi:10.1103/PhysRevB.108.125120, 2023; and Hammerath et al., arXiv:1707.06027, 2017)."]}}